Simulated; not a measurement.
{"formula": "Co2TaTe3", "space_group": "P2_1/m", "property": "Bader charges", "method": {"name": "r²SCAN+rVV10, with Bader's analysis of the density", "program": "our DFT code", "known_error": "In our tests on over 100 crystals, our DFT code's and VASP's mean charges of an element differed by 0.01 e in the median, and by about 0.3 e at most, in perchlorates, where our DFT code's match a calculation with all the electrons."}, "notes": ["Sites are numbered by element in the order of the structure's list, and are given only where an element's atoms differ by 0.05 e or more.", "A Bader charge is not an oxidation state: in a salt it's usually smaller, and in an alloy it also counts how the atoms share the space.", "Our own script averages the atoms' charges, and gives any maximum of the density on a bond between two like atoms of a non-metal or metalloid to those atoms.", "Electrons between the atoms, as in an electride, count as an atom's unless the density has a maximum there.", "The values leave out spin–orbit coupling.", "The remaining notes are on the crystal's structure and ground state.", "r²SCAN+rVV10 can give a metal moments that are too large, or that the real one lacks, and can choose the wrong order.", "r²SCAN puts the magnetic metals Cr, Fe and Co too low in energy beside many of their compounds, so this crystal's energy above the hull may be too high."], "caution": "The crystal's structure or ground state is in some doubt; see the notes after the results.", "values": {"mean_charges_e": {"Co": -0.04, "Ta": 1.33, "Te": -0.42}, "charges_of_unlike_sites_e": {"Co1": -0.21, "Co2": 0.13, "Te1": -0.43, "Te2": -0.35, "Te3": -0.47}, "mean_basin_volumes_Å3": {"Co": 12.8, "Ta": 14.7, "Te": 32.4}}, "structure": {"cell": {"a": 7.576, "b": 3.743, "c": 10.224, "beta": 108.69}, "sites": [["Co", "2e", 0.0294, 0.25, 0.4282], ["Co", "2e", 0.5894, 0.25, 0.0832], ["Ta", "2e", 0.2006, 0.25, 0.6983], ["Te", "2e", 0.5772, 0.25, 0.8286], ["Te", "2e", 0.7296, 0.25, 0.4998], ["Te", "2e", 0.9485, 0.25, 0.1645]], "relaxed_in": "r²SCAN+rVV10", "starting_structure": "a calculated one from the Alexandria database"}, "ground_state": {"method": "r²SCAN+rVV10", "program": "our DFT code", "energy_above_hull_meV_per_atom": 62, "magnetic_order": "antiferromagnetic", "kind_of_order_is_decided_in_this_method": false}, "notes_on_the_results": {"notes": ["The remaining notes are on the crystal's structure and ground state.", "The magnetic order is undecided, since the lowest states are too close to rank with confidence."]}, "run_times": {"this_property": ["Our DFT code, r²SCAN+rVV10 single point with Bader charges (24 atoms, 168 k-points, spin-polarised): 2.5 min on 16 vCPUs (Intel Xeon)."]}}